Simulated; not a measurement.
{"formula": "CaMg2Bi2", "space_group": "P-3m1", "property": "relaxed structure and ground state", "method": {"name": "SCAN", "program": "VASP 6.6.1", "in_general": "The crystal is relaxed with density functional theory in VASP, a plane-wave PAW code, using SCAN, a meta-GGA functional, with spin. DFT starts from a learned potential's guess (PET-MAD or PET-OMat) where that lies near the starting structure, and from the starting structure too where the guess goes far. A few collinear magnetic orders are tried wherever a moment survives, and the relaxation keeps the starting symmetry unless such an order lowers it. All this is at 0 K, for perfectly ordered crystals, without zero-point energy, spin–orbit coupling, a Hubbard U or long-range dispersion forces. VASP gives the energies, forces and stresses, and our own optimiser moves the atoms and the cell, with the stress corrected for the finite cutoff.", "caveats": ["Spin–orbit coupling, which is left out, may narrow or close this gap. In our tests on 266 insulators with bismuth, pooled over methods from PBE and r²SCAN to hybrids and G₀W₀, it took 0.45 eV off the gap in the median, and up to 1.7."]}, "structure": {"cell": {"a": 4.745, "c": 7.646}, "sites": [["Ca", "1a", 0, 0, 0], ["Mg", "2d", "1/3", "2/3", 0.3706], ["Bi", "2d", "1/3", "2/3", 0.7589]], "relaxed_in": "SCAN", "starting_structure": "a measured one from the Crystallography Open Database", "before_relaxation": {"space_group": "P-3m1", "cell": {"a": 4.724, "c": 7.651}, "sites": [["Ca", "1a", 0, 0, 0], ["Mg", "2d", "1/3", "2/3", 0.3699], ["Bi", "2d", "1/3", "2/3", 0.7587]]}}, "values": {"volume_Å3_per_atom": 29.81, "density_g_per_cm3": 5.64, "formation_energy_eV_per_atom": -0.64, "band_gap_eV": 0.62, "least_direct_gap_eV": 0.62, "magnetic_order": "none"}, "measured": ["Measured at 173 K: a = 4.724 Å and c = 7.651 Å (May et al., Inorganic Chemistry, 2011; COD 4326718). The relaxed volume is 0.8% larger. In the measured cell, the relaxed fractional coordinates put every atom within 0.01 Å of its measured place."], "notes_on_the_results": {"notes": ["Relaxed CaMg₂Bi₂: space group P-3m1, 5 atoms in the primitive cell, 29.81 Å³ per atom, 5.64 g/cm³", "Neighbours: Ca has 6 Bi at 3.30 Å [octahedron]. Mg has 4 Bi (3 at 2.91 and 1 at 2.97 Å) and 3 Mg at 3.38 Å. Bi has 4 Mg (3 at 2.91 and 1 at 2.97 Å) and 3 Ca at 3.30 Å. The shortest Ca–Mg distance is 3.94 Å.", "Formation energy: −0.640 eV per atom, from fcc Ca (space group Fm-3m), hcp Mg (space group P6_3/mmc) and rhombohedral Bi (space group R-3m).", "Magnetism: no moments survive from a start with parallel spins.", "Band gap (SCAN): 0.62 eV, direct, at Γ. Spin–orbit coupling, which is left out, may narrow or close this gap. In our tests on 266 insulators with bismuth, pooled over methods from PBE and r²SCAN to hybrids and G₀W₀, it took 0.45 eV off the gap in the median, and up to 1.7."]}, "run_times": {"this_calculation": ["VASP, SCAN single point, 2 runs (5 atoms): 71 s (36 k-points, spin-polarised, light settings) and 2.0 min (196 k-points) on 4 vCPUs (AMD EPYC).", "The learned potential PET-OMat, finite-difference Hessian to precondition DFT's relaxation (5 atoms): 11 s on 4 vCPUs (AMD EPYC).", "VASP, SCAN relaxation (5 atoms, 75 k-points, 3 steps): 2.6 min on 4 vCPUs (AMD EPYC).", "VASP, SCAN single point with band energies, 2 runs (5 atoms, 196 k-points): 3.7 min (bands at 21 k-points) and 10 min (bands at 155 k-points) on 4 vCPUs (AMD EPYC).", "Together these used 81 vCPU-minutes."]}}